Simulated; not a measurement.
{"formula": "In9SnTe6", "space_group": "I4/m", "property": "orbital make-up of the electronic states", "method": {"name": "r²SCAN+rVV10, with Löwdin's projections of the states", "program": "our DFT code", "known_error": "In our tests on 61 crystals, our DFT code and VASP agreed within 0.05 eV on a centre and 1 point on a share nine times in ten, but another choice of orbitals often changes a share by 10 to 60% of itself, and typically moves a centre by 0.1 eV, or by 0.3 for an early metal's d and 0.7 for a metal's p."}, "notes": ["Our DFT code projects the states on free atoms' orbitals, made orthogonal by Löwdin's method, and our own script averages over energy, so counts and shares are approximate.", "A shell's centre is the mean energy of the middle 80% of its filled states, over all its element's atoms, and its marks are the means around their 10% and 90% points. Its count includes its share of the bonds, so a formally empty shell has one too.", "Energies are from the Fermi level, and states are counted down to −17 eV. A shell may have gaps between its marks, so its centre is a mean and needn't be a level. Weight in a distant band can pull a mark far out, and the centre too.", "Densities of states are of both spins, and are converged to about 5%, except beside narrow peaks and in dips. Those at the Fermi level are averaged over about 0.1 eV, so beside a steep edge they take in its tail.", "The rest of the states lies in shells that aren't named, such as most elements' outer s, or in no orbital, as between the atoms.", "These states are calculated without spin–orbit coupling, which would split In 5p, Sn 5p and Te 5p."], "values": {"filled_shells": {"In 5s": {"electrons_per_atom": 1.6, "centre_eV": -4.12, "lower_mark_eV": -7.1, "upper_mark_eV": -0.8}, "In 5p": {"electrons_per_atom": 1.4, "centre_eV": null, "lower_mark_eV": null, "upper_mark_eV": -1.0}, "Sn 5s": {"electrons_per_atom": 1.8, "centre_eV": -6.16, "lower_mark_eV": -9.4, "upper_mark_eV": -1.0}, "Sn 5p": {"electrons_per_atom": 1.9, "centre_eV": null, "lower_mark_eV": null, "upper_mark_eV": -1.2}, "Te 5s": {"electrons_per_atom": 1.7, "centre_eV": -11.21, "lower_mark_eV": -12.1, "upper_mark_eV": -6.9}, "Te 5p": {"electrons_per_atom": 4.2, "centre_eV": -2.83, "lower_mark_eV": -5.9, "upper_mark_eV": -0.9}}, "states_at_the_fermi_level_per_eV_per_atom": 0.28, "mean_states_per_eV_per_atom_in_ranges_from_the_fermi_level": {"−1.5 to 0 eV": 0.45, "−0.3 to 0 eV": 0.3, "0 to 0.3 eV": 0.18, "0 to 1.5 eV": 0.32}, "shares_at_the_fermi_level_percent": {"Te 5p": 38, "In 5s": 29, "In 5p": 19, "Sn 5s": 5, "Sn 5p": 3, "Te 5s": 3, "the rest": 2}, "states_at_the_fermi_level_per_eV_per_atom_of_its_element": {"In 5s": 0.14, "In 5p": 0.097, "Sn 5s": 0.21, "Sn 5p": 0.16, "Te 5s": 0.024, "Te 5p": 0.29}}, "structure": {"cell": {"a": 8.759, "c": 12.499}, "sites": [["In", "2a", 0, 0, 0], ["In", "16i", 0.1199, 0.3292, 0.333], ["Sn", "2b", 0, 0, 0.5], ["Te", "4e", 0, 0, 0.2529], ["Te", "8h", 0.1693, 0.3411, 0]], "relaxed_in": "r²SCAN+rVV10", "starting_structure": "a calculated one, made by putting other elements into a structure from the Materials Project or the Crystallography Open Database and relaxing it with the learned potential PET-OMat"}, "ground_state": {"method": "r²SCAN+rVV10", "program": "our DFT code", "energy_above_hull_meV_per_atom": 91, "magnetic_order": "none"}, "notes_on_the_results": {"notes": ["Part of In 5p lies far down, among the s bands, which pull its lower mark down to −11.2 eV, and can pull its centre too, which comes out at −4.24 eV, so neither is given as a value.", "Part of Sn 5p lies far down, among the s bands, which pull its lower mark down to −11.0 eV, and can pull its centre too, which comes out at −4.23 eV, so neither is given as a value.", "Within 1.5 eV of the Fermi level the density of states, per eV and atom and averaged over about 0.1 eV, is highest (0.64) at +1.20 eV. Within 1.5 eV of the Fermi level it is lowest (0.046) at +0.40 eV."]}, "run_times": {"this_property": ["Our DFT code, r²SCAN+rVV10 single point with density of states (16 atoms, 6×6×6 k-mesh, 11×11×11 k-mesh for the density of states): 80 s on 16 vCPUs (AMD EPYC)."]}}